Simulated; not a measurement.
{"formula": "BaSi7N10", "space_group": "Pc", "property": "point defect", "of": {"defect": "S on N's site", "site": ["N", "2a", 0.2154, 0.159, 0.3417]}, "method": {"name": "r²SCAN supercell at one k-point, searched from several starting structures in PBEsol, corrected for its size, and set against HSE06's band edges", "program": "VASP 6.6.1, with our DFT code for the band edges and the permittivity, and pydefect 0.10.1 for the correction", "known_error": "Twenty donors' levels were 0.15 eV from measured ones on average, but the seven deeper than 0.1 eV were 0.4 off and the worst 1.4; formation energies were 0.5 eV off for Schottky and Frenkel pairs, nearly all in halides, and a like calculation of neutral oxygen vacancies was 0.8 eV off."}, "notes": ["The remaining notes are on the crystal's structure and ground state.", "The gap in r²SCAN is typically 20 to 30% too narrow, by our tests."], "caution": "Some of these results are doubtful; see the notes after them.", "structure": {"cell": {"a": 6.873, "b": 6.718, "c": 9.626, "beta": 106.22}, "sites": [["Ba", "2a", 0.0003, 0.0947, 0.0009], ["Si", "2a", 0.1103, 0.3759, 0.3648], ["Si", "2a", 0.2932, 0.3655, 0.6798], ["Si", "2a", 0.4202, 0.0269, 0.3442], ["Si", "2a", 0.476, 0.3713, 0.9851], ["Si", "2a", 0.603, 0.0276, 0.6563], ["Si", "2a", 0.6635, 0.3814, 0.2888], ["Si", "2a", 0.8508, 0.3939, 0.5996], ["N", "2a", 0.0718, 0.3885, 0.5407], ["N", "2a", 0.2154, 0.159, 0.3417], ["N", "2a", 0.2559, 0.4156, 0.8487], ["N", "2a", 0.3913, 0.1324, 0.6963], ["N", "2a", 0.4616, 0.4629, 0.1487], ["N", "2a", 0.5137, 0.1171, 0.0003], ["N", "2a", 0.6379, 0.1307, 0.307], ["N", "2a", 0.6744, 0.4996, 0.9486], ["N", "2a", 0.8009, 0.1678, 0.6546], ["N", "2a", 0.881, 0.4223, 0.2352]], "relaxed_in": "r²SCAN", "starting_structure": "a calculated one from the Materials Project"}, "values": {"host_band_gap_eV": 5.27, "stable_charges": [1, 0, -1], "further_charges_may_be_stable": true, "transition_levels": [{"charges": "+1/0", "above_valence_band_eV": 4.04, "below_conduction_band_eV": 1.23}, {"charges": "0/-1", "above_valence_band_eV": 4.26, "below_conduction_band_eV": 1.01}], "formation_energy_with_fermi_level_at_valence_band_top_eV": {"+1": -0.21, "0": 3.83, "-1": 8.09}, "formation_energy_with_fermi_level_in_mid_gap_eV": 2.42, "growth_for_these_energies": {"favours_the_defect": "most", "chemical_potentials_from_elements_at_0_K_eV": {"S": -3.02, "N": -2.09}, "in_equilibrium_with": ["solid Si₃N₄ from the Materials Project", "solid BaS from the Materials Project", "solid BaSi₆N₈ from the Materials Project"]}, "unpaired_electrons": {"+1": 0, "0": 1, "-1": 0}, "capture_of_a_carrier": {"charge_before": 0, "captures": "hole", "zero_phonon_line_eV": 4.04, "relaxation_energy_eV": 1.41, "mean_phonon_energy_meV": 67, "huang_rhys_factor": 21.1, "classical_barrier_to_nonradiative_capture_eV": 1.23, "emission_peak_if_radiative_eV": 2.63, "emission_width_at_300_K_eV": 0.78}}, "ground_state": {"method": "r²SCAN", "program": "our DFT code", "energy_above_hull_meV_per_atom": 0, "magnetic_order": "none"}, "notes_on_the_results": {"notes": ["Charges from +1 to −3 were calculated, in a supercell of 72 atoms whose images lie 9.6 Å apart. There, at one mean-value k-point, away from Γ, VASP relaxed 21 defect structures with PBEsol, and then, with r²SCAN, the best at each charge that the defect held. A relaxation stops, often at its first step in the second functional, once it is predicted to gain under 4 meV more in the first or 8 meV in the second, and that gain is counted. One that runs out of steps may have up to 50 meV left. The size correction (after Kumagai and Oba) uses a static permittivity of 10.6 to 13.8 by axis. Of three sites it is on the one that is lowest at a charge of +1, by 1.46 and 2.64 eV in PBEsol. Its other charges were started only there, and on another site its levels may differ. Of the ten sites that N has, only three were calculated.", "Aligned by the mean electrostatic potential, HSE06's valence-band top lies 0.64 eV below r²SCAN's, and its conduction-band bottom 0.17 eV above r²SCAN's, whose gap is 4.46 eV with the supercell's settings. Unless it is said below, a deep level stays put while those edges move, so its depth changes by that edge's shift.", "At a charge of +1, it has 2 Si at 2.12 Å, where N had 2 Si at 1.66 Å, and lies 0.4 Å off the site. At a charge of 0, with one unpaired electron and 53% of the atoms' spin on one Si and one S, it has 2 Si at 2.10 to 2.22 Å, where N had 2 Si at 1.66 Å, and lies 0.6 Å off the site. At a charge of −1, it has 2 Si at 2.07 to 2.39 Å and 1 Ba at 2.97 Å, where N had 2 Si at 1.66 Å and 1 Ba at 2.95 Å, and lies 0.8 Å off the site. At a charge of −3, it has 2 Si at 2.08 to 2.27 Å and 1 Ba at 3.02 Å, where N had 2 Si at 1.66 Å and 1 Ba at 2.95 Å, and lies 0.6 Å off the site.", "At a charge of 0 the defect can capture a hole from the valence-band top, which frees 4.04 eV. The atoms then move, by 2.8 amu^½ Å in mass-weighted distance, and give 1.41 eV to phonons, so the emission peaks at 2.63 eV. Of that relaxation, 0.31 eV is the correction for the cell's size, mostly for the ions' polarisation beyond it. The motion and its forces are only those within the cell. By the forces that set off that motion, the phonons' mean energy is 67 meV, and so the Huang–Rhys factor is 21. That makes the band 0.72 eV wide at half its height in the cold, and 0.78 eV at 300 K. The two states' parabolas cross 1.2 eV up, which is the classical barrier to capture without light. Any error in HSE06's gap passes into these energies. Stiff modes rule the phonons' mean energy, so the Huang–Rhys factor is a lower bound. The hole is taken from its band's edge, though by this method it first traps itself in this crystal, by 0.48 eV, which would lower the zero-phonon line by as much. In our tests in GaN, this method's emission peaks were 0.15 to 0.9 eV too low.", "At a charge of −3, but for the move of the conduction-band bottom to HSE06's, electrons are bound hardly more deeply than in the perfect crystal, if at all, and may lie on the host. So that charge isn't counted. Whether a charge more negative than −1 is stable isn't known, since that turns on an energy that this method can't give.", "These numbers aren't settled, and are only for information. With the Fermi level at the valence-band top, the formation energy came out at 13.14 eV at a charge of −2 and 17.66 eV at −3. Counted from the valence-band top, the runs put the level (−1/−3) at 4.78 eV.", "N₂ is taken as no richer than at 1000 K and 1 bar, and all else is at 0 K. With the Fermi level less than 0.21 eV above the valence-band top its energy is below zero, so it would form until it had pushed the Fermi level back.", "The charge 0 is stable by only 0.11 eV, which is within this method's error, so it may not be stable at all. Only the nearest neighbours are listed, so longer bonds may be left out. HSE06 often makes so wide a gap too narrow, by a few tenths of an eV or, in the widest, by over 2 eV, so levels may lie further from one edge or both than is given, and one just inside the true gap may be missed. The edges' error also passes into the formation energies of charged states, and of those with a shallow or localised carrier."]}, "run_times": {"this_property": ["Our DFT code, r²SCAN single point (36 atoms, 24 k-points): 26 s on 4 vCPUs (AMD EPYC).", "Our DFT code, HSE06 single point with band energies (36 atoms, 12 k-points, bands at 1 k-point): 98 s on 16 vCPUs (AMD EPYC).", "Our DFT code, r²SCAN single point with band energies (36 atoms, 48 k-points, bands at 4 k-points): 15 s on 16 vCPUs (AMD EPYC).", "Our DFT code, r²SCAN DFPT Γ-point phonons, permittivity and Born charges with their ground state (36 atoms, 24 k-points, further k-points of its own for the field's response): 1.8 min on 16 vCPUs (AMD EPYC).", "pydefect, finite-size charge corrections, 24 runs: 2 to 3 s each on 4 vCPUs (AMD EPYC), summing to 64 s.", "Its runs, timed or not, include those on the perfect crystal, and any on an element, but not those behind its hull of competing phases."]}}